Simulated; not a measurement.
{"property": "capture of carriers at a defect's level", "host": "monoclinic HfO₂", "formula": "HfO2", "space_group": "P2_1/c", "defect": "S on a site of O next to a vacancy of Hf", "symbol": "S_O–v_Hf", "level": "(+2/+1)", "lies_on": "site 2 of O's 2 kinds (3 Hf at a mean 2.08 Å in the crystal)", "series": ["Capture at the levels of S_O–v_Hf in monoclinic HfO₂", "Capture at the (+2/+1) level of S_O in monoclinic HfO₂, alone and with a neighbouring defect", "Capture at the (+2/+1) level of v_Hf in monoclinic HfO₂, alone and with a neighbouring defect"], "method": "Every value is calculated by DFT, and not measured, in our plane-wave PAW DFT code. Each is under its method's name: the screened hybrid HSE06; DD-r²SCAN, which is r²SCAN with a share of 1/ε∞ = 0.22 of unscreened exact exchange; the middle-range hybrid HISS; or plain r²SCAN, whose gap is too narrow. The cell has 144 sites, on r²SCAN's lattice, with one mean-value k-point and smooth cutoffs centred on 510 eV (HSE06 and HISS) and 540 eV (DD-r²SCAN and r²SCAN). Each charge's start came from a search of many sites, shapes and spins in r²SCAN and HSE06, on an earlier build. HSE06 relaxed those starts. To find two states that a downhill path joins, one charge's structure is then given the other charge and relaxed. Each method relaxed both states at those spins, and followed each along the line through the minima, with closed shells kept unpolarised. Lower electronic states were searched for at both minima's structures, and not at the other points. The points take a looser SCF tolerance than the default, which moved a test's energy by under 0.2 meV. Where the carrier leaves its orbital on the defect, the difference of the two curves is extended as a straight line. Levels have Kumagai and Oba's correction (Phys. Rev. B 89, 195205), and count from that method's own band edges. The ions beyond the cell are added, as a second vibration that a point charge displaces, to the relaxation energies, Huang–Rhys factors, light, barriers and cross-sections. Cross-sections follow Alkauskas, Yan and Van de Walle (Phys. Rev. B 90, 075202), on each method's anharmonic curves. All take HSE06's electron–phonon coupling with the bands within 26 meV of the edge, uncorrected for the cell's charge, and a point charge's Sommerfeld factor at HSE06's harmonic mean mass. That analysis is by our own code. There is no spin–orbit coupling, dispersion term, vibrational entropy or narrowing of the gap by vibrations.", "lab_check": {"result": "This kind missed most of the marks that were set before it was compared with measurements. Only its levels passed. The figures are HSE06's, mostly for Si, Ge and GaN, and no gate oxide or silicon nitride was checked.", "levels": "Passed in HSE06 and DD-r²SCAN, and missed in the other two. 55 of 57 were found, and missed by 0.13 eV on average (10% of the gap), and by up to 0.67. DD-r²SCAN's missed by 0.13, HISS's by 0.18 and r²SCAN's by 0.28. Differences within a host missed by 0.14 eV, which is 90% of their mean size, though those over 0.2 eV had the right sign in 93% of pairs. The only three in oxides (Ga₂O₃ and ZnO) were all about 0.4 eV too shallow (34 to 71% of their depth). HSE06's gaps of GaN and AlN are 8% too narrow, and the other hybrids' 5 to 16% too wide. Oxides' gaps may be further off.", "relaxation_energies": "Missed. 20 were too large by 0.17 eV on average (53% of the measured mean), as an offset and not a factor, and the other hybrids' were larger still. In GaN about 0.07 eV of that comes from how the measured ones are defined. Changes within a host were good to 28%, and those over 0.1 eV had the right sign in 96% of pairs. Ten phonon energies were 37% too low, largely as they leave out the ions beyond the cell.", "light": "Missed. All 16 energies were too low, by 0.45 eV on average (17%; DD-r²SCAN's missed by 12% and HISS's by 11%) and by up to 1.3 in ZnO, though changes over 0.2 eV within a host all had the right sign. Ten widths in GaN were within 11% on average, but their order was unreliable.", "cross_sections": "Missed badly. 30 of 44 got a value. The 16 that release under three times their relaxation energy were off by a median factor of 10, and by up to 10⁵. The other 14 were off by a median factor of about 6,000, and by up to 10¹⁰ or more, nearly all too low, as were all 7 at attractive centres.", "barriers": "Missed. The cross-sections' own had a value for only 11, which missed by 0.02 eV on average, or as much as their size. Of the 16 classical barriers on the curves, 8 were under 0.1 eV, and the rest were 0.12 to 2.3 eV. So a high barrier or a small cross-section here doesn't show that the real capture is slow."}, "known_error": "A random sample, of 69 levels of 25 defects, was repeated in HSE06 in a cell about twice as large, at one k-point. In gaps over 2 eV the levels moved by 0.3% of the gap on average, the relaxation energies by 1.5% of their mean and the barriers by 5% of theirs. In narrower gaps those were 1.3%, 7% and 27%, the last mostly in a few cases. Cross-sections typically moved under twofold, but at worst by over 10⁵ (in Ge). By the later, fuller set of those repeats, about one in nine distances between the minima, and one in seven Huang–Rhys factors, moved by 10% or more. Searching 26 crossings in all coordinates changed their barriers by about 20% of their mean, and lowered 5 by over 0.1 eV. In a small cell, VASP's HSE06 repeated 172 sums of the two relaxation energies to 0.3% of their mean in the wider gaps, and to 0.5% in the narrower. In one more it ended in another electronic state, and was 55% higher. A barrier that rests on an extended curve is rough. Searching 61 defects again, with three times the random moves, found a lower state at 7 of their 183 stable charges (4%).", "definitions": "Q is the mass-weighted distance along the straight line from the higher charge's minimum (x = 0) to the lower's (x = 1). A charge's relaxation energy is its energy at the other's structure above its own minimum. Its phonon energy is from the cell's curvature along Q about that minimum, and its Huang–Rhys factor counts the phonons in its relaxation. A barrier on the curves is the least classical energy at which the two states meet, with the carrier at its band's edge. Tunnelling or a crossing off the line can make a real activation energy far lower, and a repulsive centre's field adds to it. Marcus's is (released − λ)²/4λ, for the mean relaxation energy λ, where the two are within twofold. A capture is inverted if it releases more than the final charge's relaxation energy. Light's energies are vertical ones, between the level and that band's edge. They're given where they lie in the gap and both charges keep the carrier on the defect, and don't show that it glows. A width is at half height, for a Gaussian. It takes one vibration along the line for all those in the cell, and so is narrower than they would give wherever soft and stiff ones both take part. A cross-section is for direct capture by many phonons alone, into one final structure, and is the coefficient over √(3kT/m), with the density-of-states mass. It leaves out capture through excited or hydrogen-like states, other vibrations, Auger capture and light, so a real one can be far larger. The carrier is taken to be in its band, though many oxides trap holes by themselves. A host's atom between the sites, with an empty site beside it, has sometimes just swung aside by about 1 Å, with its bonds whole. A small v is a vacancy.", "notes_with_values_in_HSE06_unless_they_name_another_method": ["In this host HSE06 traps a hole with no defect, about 0.11 eV from its band's edge. So a defect binds one only by as much as its level is deeper than that.", "Some of these results are doubtful; see the notes after them."], "band_gap_eV": {"HSE06": 5.72, "DD-r²SCAN": 6.58, "HISS": 6.58, "r²SCAN": 4.59}, "level_above_valence_band_eV": {"HSE06": 4.34, "DD-r²SCAN": 4.79, "HISS": 5.02, "r²SCAN": 3.48}, "distance_between_the_minima_u½Å": {"HSE06": 3.83, "DD-r²SCAN": 3.75, "HISS": 3.75, "r²SCAN": 3.65}, "longest_move_of_an_atom_Å": {"HSE06": 0.25, "DD-r²SCAN": 0.25, "HISS": 0.26, "r²SCAN": 0.23}, "part_of_each_relaxation_energy_from_ions_beyond_the_cell_eV": 0.28, "states": [{"charge": 2, "net_spin_μB": 0, "structure_in_HSE06": "One S lies between the sites, with 3 O at 1.49 to 1.54 Å and 3 Hf at 2.75 to 3.18 Å. A 3-fold site of O is empty, 1.18 Å from the S. A 7-fold site of Hf is empty, 1.28 Å from the S. The two empty sites are 2.14 Å apart. Of the host's other atoms, these have drawn apart: Hf–O from 2.04 to 2.96 Å.", "relaxation_energy_eV": {"HSE06": 1.26, "DD-r²SCAN": 1.29, "HISS": 1.32, "r²SCAN": 1.22}, "phonon_energy_meV": {"HSE06": 22, "DD-r²SCAN": 23, "HISS": 23, "r²SCAN": 23}, "Huang_Rhys_factor": {"HSE06": 48.0, "DD-r²SCAN": 47.0, "HISS": 47.0, "r²SCAN": 45.0}}, {"charge": 1, "net_spin_μB": 1, "structure_in_HSE06": "One S lies between the sites, with 3 O at 1.51 to 1.57 Å and 3 Hf at 2.54 to 3.17 Å. A 3-fold site of O is empty, 1.21 Å from the S. A 7-fold site of Hf is empty, 1.33 Å from the S. The two empty sites are 2.14 Å apart. Of the host's other atoms, these have drawn apart: Hf–O from 2.04 to 3.13 Å.", "relaxation_is_a_rough_one_from_an_extended_curve_in": "r²SCAN", "relaxation_energy_eV": {"HSE06": 1.23, "DD-r²SCAN": 1.27, "HISS": 1.3, "r²SCAN": 1.18}, "phonon_energy_meV": {"HSE06": 27, "DD-r²SCAN": 28, "HISS": 28, "r²SCAN": 27}, "Huang_Rhys_factor": {"HSE06": 38.0, "DD-r²SCAN": 39.0, "HISS": 40.0, "r²SCAN": 36.0}}], "electron_capture": {"reaction": "S_O–v_Hf(+2) + e⁻ → S_O–v_Hf(+1)", "centre": "attractive", "energy_released_eV": {"HSE06": 1.38, "DD-r²SCAN": 1.79, "HISS": 1.56, "r²SCAN": 1.11}, "barrier_rests_on_an_extended_curve_in": "HSE06, DD-r²SCAN, HISS and r²SCAN", "barrier_on_the_curves_eV": {"HSE06": 0.01, "DD-r²SCAN": 0.07, "HISS": 0.02, "r²SCAN": 0.0}, "Marcus's_barrier_eV": {"HSE06": 0.0, "DD-r²SCAN": 0.05, "HISS": 0.01, "r²SCAN": 0.0}, "emitted_light_eV": {"HSE06": 0.15, "DD-r²SCAN": 0.52, "HISS": 0.26}, "absorbed_light_that_frees_the_carrier_eV": {"HSE06": 2.64, "DD-r²SCAN": 3.07, "HISS": 2.87, "r²SCAN": 2.32}, "doubts_on_the_cross_section": "A value over 2.7e-14 cm² passes what s-wave scattering allows at 300 K, so it only shows that the capture is very fast.", "direct_multiphonon_cross_section_at_300_K_cm²": {"HSE06": 2.8e-14, "DD-r²SCAN": 5.5e-15, "HISS": 2e-14, "r²SCAN": 2.5e-14}, "its_range_among_the_hybrids_in_decades": 0.7, "in_HSE06": {"coupling_eV_per_u½Å": 0.0061, "coupling_taken_at": "S_O–v_Hf(+1)", "Sommerfeld_factor_at_300_K": 21.0, "coefficient_at_300_K_cm³_per_s": 2.7e-07, "cross_section_cm²": {"150 K": 5.8e-14, "450 K": 1.8e-14}, "its_activation_energy_near_300_K_eV": -0.03}}, "hole_capture": {"reaction": "S_O–v_Hf(+1) + h⁺ → S_O–v_Hf(+2)", "centre": "repulsive", "energy_released_eV": {"HSE06": 4.34, "DD-r²SCAN": 4.79, "HISS": 5.02, "r²SCAN": 3.48}, "barrier_on_the_curves_eV": {"HSE06": "over 2.5", "DD-r²SCAN": "over 2.5", "HISS": "over 2.5"}, "Marcus's_barrier_eV": {"HSE06": 1.92, "DD-r²SCAN": 2.42, "HISS": "over 2.5", "r²SCAN": 1.09}, "emitted_light_eV": {"HSE06": 3.08, "DD-r²SCAN": 3.51, "HISS": 3.7, "r²SCAN": 2.26}, "its_width_at_0_K_eV": {"HSE06": 0.51, "DD-r²SCAN": 0.52, "HISS": 0.52, "r²SCAN": 0.51}, "absorbed_light_that_frees_the_carrier_eV": {"HSE06": 5.57, "DD-r²SCAN": 6.06, "HISS": 6.31}, "doubts_on_the_cross_section": "In HSE06 the capture releases over three times its relaxation energy, where one vibration gives far too little, and other routes usually take over.", "direct_multiphonon_cross_section_at_300_K_cm²": {"HSE06": "under 1e-24", "DD-r²SCAN": "under 1e-24", "HISS": "under 1e-24", "r²SCAN": "under 1e-24"}, "in_HSE06": {"coupling_eV_per_u½Å": 0.014, "coupling_taken_at": "S_O–v_Hf(+2)", "Sommerfeld_factor_at_300_K": 0.0014}}, "agreement_between_methods": {"the_level_lies": {"in the gap's upper half": "HSE06, DD-r²SCAN, HISS and r²SCAN"}, "the_lower_barrier_on_the_curves_is": {"the electron's": "HSE06, DD-r²SCAN, HISS and r²SCAN"}, "the_electron's_capture_is": {"inverted": "HSE06, DD-r²SCAN and HISS", "not inverted": "r²SCAN"}, "the_hole's_capture_is": {"inverted": "HSE06, DD-r²SCAN, HISS and r²SCAN"}, "range_of_λ_among_the_hybrids_as_percent_of_its_mean": 5}, "atoms_in_HSE06": {"orbital_that_takes_the_carrier": "By Löwdin's projections at x = 0.5 and one k-point, which can make like atoms differ, it has 31% on Hf2 (mostly d), 22% on Hf1 (mostly d), 14% on S1 (mostly p) and 5% on O2 (mostly p), and 3% on the half of the atoms that is furthest from the defect.", "bonds_and_near_distances_that_change_most_Å_from_+2_to_+1": ["Hf2–S1 2.839 → 2.541", "Hf4–S1 3.703 → 3.469", "Hf4–O3 2.654 → 2.430", "Hf5–O1 2.956 → 3.129", "O9–Hf2 2.011 → 2.127", "O5–O3 2.756 → 2.649", "Hf3–O2 2.354 → 2.251", "O4–O1 2.951 → 3.043", "O2–O3 2.455 → 2.545"], "shortest_distances_between_a_vacancy's_neighbours_Å": ["O–S 1.49 → 1.51 (2.57 in the perfect crystal)", "O–S 1.51 → 1.56 (2.79 in the perfect crystal)", "O–S 1.54 → 1.57 (2.53 in the perfect crystal)", "O–O 2.40 → 2.33 (2.83 in the perfect crystal)", "O–O 2.45 → 2.55 (3.25 in the perfect crystal)", "O–O 2.56 → 2.56 (4.02 in the perfect crystal)"], "columns": "atom | place at x = 0, in Å from the defect's middle | move to x = 1, in Å | moments at x = 0 and 1, in μB | Bader charges likewise", "nearest_atoms": ["S1 | 0.23 -0.29 -0.15 | -0.14 -0.18 0.02 | 0.00 0.21 | 2.64 2.23", "O1 | 0.69 1.10 -0.36 | -0.03 -0.19 0.06 | 0.00 0.04 | -1.38 -1.38", "O2 | 0.61 -1.06 -1.40 | -0.04 -0.04 -0.08 | 0.00 0.06 | -1.42 -1.38", "O3 | -1.28 -0.47 0.04 | -0.19 -0.01 -0.14 | 0.00 0.05 | -1.40 -1.38", "Hf1 | 2.10 0.94 1.44 | -0.10 -0.04 0.01 | 0.00 0.15 | 2.71 2.66", "Hf2 | -0.97 -1.88 1.87 | 0.10 0.08 -0.06 | 0.00 0.28 | 2.73 2.55", "O4 | -1.23 2.02 -2.40 | 0.00 -0.01 -0.01 | 0.00 0.00 | -1.34 -1.34", "O6 | -1.75 2.17 0.44 | 0.01 0.01 0.00 | 0.00 0.00 | -1.33 -1.33", "O7 | -0.07 -0.87 3.45 | -0.07 -0.15 0.19 | 0.00 0.04 | -1.38 -1.39", "O8 | 0.74 2.26 2.05 | 0.01 0.07 -0.01 | 0.00 0.01 | -1.36 -1.36", "Hf3 | -0.12 -1.70 -3.55 | 0.01 0.01 -0.01 | 0.00 0.01 | 2.77 2.77", "Hf4 | -2.70 -2.15 -1.45 | 0.02 0.02 0.03 | 0.00 0.01 | 2.77 2.77", "Hf5 | 2.49 3.20 -1.42 | 0.00 -0.01 0.00 | 0.00 0.00 | 2.76 2.76", "O9 | -1.98 -3.25 2.95 | 0.02 0.01 -0.02 | 0.00 0.01 | -1.39 -1.40"]}, "curves_in_HSE06": {"columns": "x | Q in u½Å | the cell's energy in eV above its own minimum, of S_O–v_Hf(+2) | of S_O–v_Hf(+1). Brackets mark a point that the curve leaves out, as one charge's electrons are changing their state there or before it, and a dash one that wasn't obtained.", "points": ["-1.73 | -6.64 | 2.626 | –", "-1.30 | -4.97 | 1.420 | –", "-0.85 | -3.27 | 0.602 | –", "-0.40 | -1.52 | 0.131 | (1.320)", "0.00 | 0.00 | 0.000 | 0.947", "0.25 | 0.96 | 0.054 | 0.588", "0.50 | 1.91 | 0.225 | 0.283", "0.75 | 2.87 | 0.525 | 0.076", "1.00 | 3.83 | 0.973 | 0.000", "1.34 | 5.15 | 1.865 | 0.168", "1.64 | 6.29 | 2.927 | 0.622", "1.94 | 7.44 | 4.296 | 1.419", "2.25 | 8.60 | 6.017 | 2.616"]}, "host_crystal": {"primitive_cell_Å": ["5.1136 0.0000 -0.0068", "0.0000 5.1816 0.0000", "-0.8647 0.0000 5.2237"], "supercell_matrix": [[-1, 2, -1], [1, 2, 1], [2, -1, -1]], "nearest_image_Å": 12.4, "means_over_directions_in_r²SCAN": {"optical_permittivity": 4.55, "static_permittivity": 17.6, "mean_longitudinal_optical_phonon_meV": 83}, "masses_of_one_band_and_valley_in_HSE06": {"electron": {"density_of_states": 1.6, "harmonic_mean": 1.3}, "hole": {"density_of_states": 3.1, "harmonic_mean": 2.7}}}, "notes_on_the_results": {"notes_with_values_in_HSE06_unless_they_name_another_method": ["In S_O–v_Hf(+2), S has left its site.", "S_O–v_Hf(+2) is never the lowest charge (a negative U), by at least 0.12 eV: +4 and 0 are equal at 2.15 eV from the valence band's edge.", "The search for starts, in HSE06 or r²SCAN, met a state well under its own lowest S_O–v_Hf(+2), at this charge or another, in which the host had rearranged further or another defect had formed. That state wasn't taken as a start.", "In S_O–v_Hf(+1), S has left its site.", "S_O–v_Hf(+1) is never the lowest charge (a negative U), by at least 2.31 eV: +4 and 0 are equal at 2.15 eV from the valence band's edge.", "The search for starts, in HSE06 or r²SCAN, met a state well under its own lowest S_O–v_Hf(+1), at this charge or another, in which the host had rearranged further or another defect had formed. That state wasn't taken as a start."]}, "run_times": ["HSE06 relaxation and search for lower electronic states in our DFT code, 3 runs (143 atoms): 33 to 48 s each on one H100.", "HSE06 in our DFT code: both charges' relaxations, the points of both curves, and the searches for lower electronic states (143 atoms): 212 s on one H100.", "HSE06 relaxation of the perfect supercell, and band edges in the primitive cell, in our DFT code (144 atoms): 19 s on one H200.", "HSE06 electron–phonon couplings with the band edges in our DFT code (143 atoms): 163 s on one H100.", "DD-r²SCAN in our DFT code: both charges' relaxations, the points of both curves, and the searches for lower electronic states (143 atoms): 308 s on one H100.", "DD-r²SCAN relaxation of the perfect supercell, and band edges in the primitive cell, in our DFT code (144 atoms): 17 s on one H200.", "HISS in our DFT code: both charges' relaxations, the points of both curves, and the searches for lower electronic states (143 atoms): 284 s on one H100.", "HISS relaxation of the perfect supercell, and band edges in the primitive cell, in our DFT code (144 atoms): 49 s on one H200.", "r²SCAN in our DFT code: both charges' relaxations, the points of both curves, and the searches for lower electronic states (143 atoms): 1,287 s on 32 vCPUs (AMD EPYC 9755).", "r²SCAN relaxation of the perfect supercell, and band edges in the primitive cell, in our DFT code (144 atoms): 20 s on 32 vCPUs (AMD EPYC)."]}